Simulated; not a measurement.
{"formula": "BiPdSbO6", "space_group": "P312", "property": "orbital make-up of the electronic states", "method": {"name": "r²SCAN, with Löwdin's projections of the states", "program": "our DFT code", "known_error": "In our tests on 61 crystals, our DFT code and VASP agreed within 0.05 eV on a centre and 1 point on a share nine times in ten, but another choice of orbitals often changes a share by 10 to 60% of itself, and typically moves a centre by 0.1 eV, or by 0.3 for an early metal's d and 0.7 for a metal's p."}, "notes": ["Our DFT code projects the states on free atoms' orbitals, made orthogonal by Löwdin's method, and our own script averages over energy, so counts and shares are approximate.", "A shell's centre is the mean energy of the middle 80% of its filled states, over all its element's atoms, and its marks are the means around their 10% and 90% points. Its count includes its share of the bonds, so a formally empty shell has one too.", "What a shell has below the lowest energy that is counted, as in the 2s bands of N, O and F, is left out, so its count can be short.", "Energies are from the valence-band top, and states are counted down to −12 eV, or −17 for Bi 6s and Sb 5s. A shell may have gaps between its marks, so its centre is a mean and needn't be a level. Weight in a distant band can pull a mark far out, and the centre too.", "The shares of the highest filled and the lowest empty state are means over any states that are degenerate with them. Those within 0.3 eV can differ, since a flatter band nearby can outweigh that state.", "The rest of the states lies in shells that aren't named, such as most elements' outer s, or in no orbital, as between the atoms. Most metals' empty p shells aren't projected on, so their neighbours' counts and shares take in part of that weight.", "These states are calculated without spin–orbit coupling, which would split Bi 6p and Sb 5p.", "The remaining notes are on the crystal's structure and ground state.", "In our tests on compounds of Rh, Ir, Pd, Pt or Au with oxygen or a halogen, the gap in r²SCAN was typically 30 to 50% narrower than HSE06's, which may itself be too wide.", "With spin–orbit coupling a gap in r²SCAN is usually too narrow, so it needn't be nearer the real one than the gap without."], "structure": {"cell": {"a": 5.238, "c": 4.995}, "sites": [["Bi", "1a", 0, 0, 0], ["Pd", "1d", "1/3", "2/3", 0.5], ["Sb", "1f", "2/3", "1/3", 0.5], ["O", "6l", -0.001, 0.364, 0.2809]], "relaxed_in": "r²SCAN", "starting_structure": "a calculated one, made by putting other elements into a structure from the Materials Project or the Crystallography Open Database and relaxing it with the learned potential PET-OMat"}, "values": {"filled_shells": {"Bi 6s": {"electrons_per_atom": 1.8, "centre_eV": -8.3, "lower_mark_eV": -10.2, "upper_mark_eV": -0.7}, "Bi 6p": {"electrons_per_atom": 1.2, "centre_eV": -4.2, "lower_mark_eV": -6.5, "upper_mark_eV": -1.9}, "Pd 4d": {"electrons_per_atom": 7.9, "centre_eV": -3.84, "lower_mark_eV": -6.2, "upper_mark_eV": -0.7}, "Sb 5s": {"electrons_per_atom": 0.7, "centre_eV": -8.02, "lower_mark_eV": -9.4, "upper_mark_eV": -4.4}, "Sb 5p": {"electrons_per_atom": 1.0, "centre_eV": -4.99, "lower_mark_eV": -6.4, "upper_mark_eV": -2.2}, "O 2p": {"electrons_per_atom": 5.0, "centre_eV": -3.09, "lower_mark_eV": -6.4, "upper_mark_eV": -0.8}}, "shares_within_0.3_eV_of_the_valence_band_top_percent": {"O 2p": 65, "Pd 4d": 19, "Bi 6s": 11, "Sb 5p": 1, "Bi 6p": 1, "the rest": 4}, "shares_within_0.3_eV_of_the_conduction_band_bottom_percent": {"Pd 4d": 40, "O 2p": 32, "Bi 6p": 11, "Sb 5s": 2, "Sb 5p": 2, "the rest": 13}, "shares_of_the_highest_filled_state_percent": {"O 2p": 61, "Pd 4d": 22, "Bi 6s": 13, "Sb 5p": 1, "the rest": 4}, "shares_of_the_lowest_empty_state_percent": {"Pd 4d": 40, "O 2p": 28, "Bi 6p": 14, "Sb 5s": 2, "Sb 5p": 2, "the rest": 14}}, "ground_state": {"method": "r²SCAN", "program": "our DFT code", "energy_above_hull_meV_per_atom": 0, "magnetic_order": "none"}, "run_times": {"this_property": ["Our DFT code, r²SCAN single point with density of states (9 atoms, 180 k-points, 1,584-point k-mesh for the density of states): 13 s on 16 vCPUs (AMD EPYC)."]}}